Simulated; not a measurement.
{"formula": "Zr4Sb2AsP", "space_group": "P-3m1", "property": "relaxed structure and formation energy", "method": {"name": "r²SCAN", "program": "dft", "known_error": "On compounds other than oxides and halides in our tests, it missed measured formation enthalpies by 0.06 eV per atom and volumes by 1.6% on average. Its competing phases and elements may have used any of our builds. Put on one zero, their energies agreed within 0.13 meV per atom in nine of ten, but about one magnetic run in fifty ended in another state."}, "notes": ["A learned potential took the relaxation's first steps, and DFT finished it. No distortion of lower symmetry was looked for, except any that an order of spins or orbitals brings, so the crystal may be unstable against one.", "The values with spin–orbit coupling rest on a further run, with no atom moved. All the others leave it out.", "The hull is built from a list of measured and predicted phases of these elements, in the same method. Most of those were relaxed by a learned potential and then loosely by DFT, which in a few left the potential's cell as it was.", "In our tests the cohesive energies of 22 transition metals missed by 0.4 eV per atom on average, and a compound carries its elements' errors in proportion.", "The states at the Fermi level are averaged over about 0.1 eV.", "A label such as Zr1 counts that element's sites, in the structure's order.", "Our list of phases has no other structure of this formula, so none was compared."], "structure": {"cell": {"a": 3.886, "c": 13.368}, "sites": [["Zr", "2d", "1/3", "2/3", 0.1097], ["Zr", "2d", "1/3", "2/3", 0.3992], ["Sb", "2d", "1/3", "2/3", 0.7468], ["As", "1a", 0, 0, 0], ["P", "1b", 0, 0, 0.5]], "relaxed_in": "r²SCAN", "before_relaxation": {"source": "a calculated one from the Open Quantum Materials Database", "space_group": "P-3m1", "cell": {"a": 3.885, "c": 13.447}, "sites": [["Zr", "2d", "1/3", "2/3", 0.1094], ["Zr", "2d", "1/3", "2/3", 0.3993], ["Sb", "2d", "1/3", "2/3", 0.7465], ["As", "1a", 0, 0, 0], ["P", "1b", 0, 0, 0.5]]}}, "values": {"formation_energy_eV_per_atom": -1.211, "energy_above_hull_meV_per_atom": 2, "cohesive_energy_eV_per_atom": 5.47, "band_gap_eV": 0.0, "states_at_fermi_level_per_eV_per_atom": 0.27, "unenhanced_sommerfeld_coefficient_mJ_per_K2_per_mol_of_atoms": 0.63, "density_g_per_cm3": 6.79, "volume_Å3_per_atom": 21.85, "magnetic_order": "none", "formation_energy_with_spin_orbit_eV_per_atom": -1.213, "band_gap_with_spin_orbit_eV": 0.0, "states_at_fermi_level_with_spin_orbit_per_eV_per_atom": 0.26, "dimensions_of_bonding": 3, "is_polar": false, "nearest_neighbours_Å": {"Zr–P": 2.62, "Zr–As": 2.68, "Zr–Sb": 2.95}, "neighbours": {"Zr1": "3 As at 2.68 Å, 3 Sb at 2.95 Å and 3 Zr at 3.69 Å", "Zr2": "3 P at 2.62 Å, 3 Sb at 2.97 Å and 3 Zr at 3.51 Å", "Sb": "6 Zr (3 at 2.95 and 3 at 2.97 Å) [trigonal prism]", "As": "6 Zr at 2.68 Å [AsZr₆ octahedron]", "P": "6 Zr at 2.62 Å [PZr₆ octahedron, angles 84 to 96°]"}, "shortest_distances_of_other_pairs_Å": {"Sb–Sb": 3.89}, "lowest_mixture_of_other_formulas": [{"formula": "Zr2SbAs", "space_group": "P6_3/mmc", "share_of_atoms": 0.5, "formation_energy_eV_per_atom": -1.138, "structure_is_by_analogy": true}, {"formula": "Zr2SbP", "space_group": "P6_3/mmc", "share_of_atoms": 0.5, "formation_energy_eV_per_atom": -1.289, "structure_is_from": "the Materials Project"}], "energy_above_that_mixture_meV_per_atom": 2}, "notes_on_the_results": {"notes": ["Through its 3 As, Zr1 shares edges with 3 Zr, and corners with 9 Zr (Zr–As–Zr 93 to 180°). Through its 3 P, Zr2 shares edges with 3 Zr, and corners with 9 Zr (Zr–P–Zr 96 to 180°). That count leaves out Sb.", "The formation energy is relative to ω-Zr (lower in r²SCAN than its usual form), rhombohedral Sb, black As (not its usual form) and black P (measured enthalpies usually start from red P or else from white P, which lies higher).", "No lower state came from starting with parallel spins.", "Its electrons could fill whole bands, but these overlap the next by at least 0.73 eV."]}, "run_times": {"relaxation_and_ground_state": ["The learned potential PET-MAD, first guess at the structure, which DFT may not use (8 atoms): 10 s on 4 vCPUs (AMD EPYC).", "r²SCAN single point (8 atoms, 72 k-points, spin-polarised): 11 s on 4 vCPUs (AMD EPYC).", "r²SCAN relaxation (8 atoms, 225 k-points, 5 steps): 12 s on 4 vCPUs (AMD EPYC).", "r²SCAN single point, 4 runs (8 atoms): from 7 s (225 k-points, light settings) to 15 s (676 k-points) on 4 vCPUs (AMD EPYC), summing to 45 s.", "r²SCAN single point with band energies (8 atoms, 300 k-points, bands at 178 k-points): 9 s on 16 vCPUs (AMD EPYC).", "r²SCAN single point with density of states (8 atoms, 144 k-points, 1,152-point k-mesh for the density of states): 14 s on 4 vCPUs (AMD EPYC).", "r²SCAN+SOC single point with density of states (8 atoms, 144 k-points, 1,152-point k-mesh for the density of states): 18 s on 16 vCPUs (AMD EPYC).", "Together these used 13 vCPU-minutes."]}}